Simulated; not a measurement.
{"material": "Ni(111) on ZnF₂(110) (rutile structure)", "family": "metal films on oxides and halides", "design": {"metal": "Ni(111)", "substrate": "ZnF2(110)"}, "interface": "Ni(111) on ZnF₂(110) (rutile structure)", "metal_structure": "fcc", "model": "A clean film on a clean face, at 0 K. It is strained to a common cell with at least six of its atoms to a layer, and never to a smaller one or a multiple of that, even where the two lattices match, so it usually meets the face at many different sites. The work of adhesion is the work to part them, or twice the metal's surface energy if that is less. The contact angle follows from it by the Young–Dupré equation.", "method": "r²SCAN+rVV10 with PAW at 450 eV, in the DFT code. The learned potential PET-MAD searched for the face's reconstruction and the film's placing, and DFT relaxed the lowest that it found, with the ceramic's lower half held and the film's outer layers rigid. There is no dipole correction. Each material's crystal and surface energy, and an insulator's band edges, were calculated once beforehand, and aren't among this design's timed runs.", "check_against_measurements": {"summary": "The work of adhesion was compared with published wetting, mostly read at second hand (Harding 1970, Ogino 1973, Li 1992, Gladkikh 2015, and others). Nearly all is of liquid drops, whose works were divided by 0.78, the median ratio of the liquids' measured tensions to the calculated surface energies. On 46 pairs, changes were 0.73 J/m² off, against 0.84 for predicting none, but changes of substrate alone were no better than predicting none, and Fe, Co and Ni on silica came out about 1 J/m² too low. So the least change is supported only for a change of metal. A single contact angle, fitted to all pairs, does better, at 0.60. Pairs that reacted in the laboratory were left out, though some are allowed here, such as Ti on MgO. The angle was not scored, and the height and the barrier are unchecked. Three pairs that were found later, on Y₂O₃ and BaTiO₃, were missed by 0.4 to 0.6 J/m², and leave those figures nearly as they are. Only 16 of the listed crystals were compared, so the rest are unchecked, as are films of Sb, Bi and compounds.", "properties": {"work of adhesion": {"bar": "missed, with an error in a change of 0.73 J/m² where at most 0.45 was allowed, and 73% of signs right where 80% were needed", "least_change_taken_as_resolved": "0.8 J/m²"}}, "failed": {"a work of adhesion's change between two substrates": "an error in a change of 0.68 J/m², against a bar of 0.45 and 0.60 for predicting no change"}}, "known_limit": "The work to part is the strained film's, while the metal's surface energy is the unstrained one. The contact angle, the cap on the work of adhesion and any interface energy therefore mix the two, and may be biased where the strain changes the film's area by over 5%, as it does in this cell. The size of that bias wasn't calculated.", "warnings": ["The pair was screened for reactions by a potential with no spin, which can miss this metal's."], "work_of_adhesion_J_per_m2": 0.83, "work_to_part_J_per_m2": 0.83, "work_to_part_before_sides_relax_J_per_m2": 1.16, "work_to_part_by_PET_MAD_J_per_m2": 0.59, "given_back_as_sides_relax_J_per_m2": {"film": 0.03, "ceramic": 0.3}, "contact_angle_degrees": 132, "metal_surface_energy_J_per_m2": 2.47, "ceramic_surface_energy_mean_of_both_faces_J_per_m2": 0.74, "first_layer_above_highest_ceramic_atom_angstrom": 1.91, "first_layer_to_nearest_ceramic_atom": {"Ni–F": {"least_angstrom": 1.97, "mean_angstrom": 2.75, "film_atoms": 15, "film_atoms_near_the_least": 4, "near_means_within_angstrom": 0.35}, "Ni–Zn": {"least_angstrom": 3.16, "mean_angstrom": 3.3, "film_atoms": 15, "film_atoms_near_the_least": 15, "near_means_within_angstrom": 0.35}}, "in_the_top_angstrom_of_a_cell_of_the_bare_face": "1 F", "area_angstrom2": 82.6, "film_principal_strains": [0.04, 0.0178], "angle_as_laid_between_film_shortest_in_plane_bond_and_face_shortest_repeat_degrees": 0.0, "k_mesh": [3, 3, 1], "electron_barrier_with_HSE06_edges_eV": 1.32, "ceramic_HSE06_gap_on_its_mesh_eV": 6.19, "barrier_range_over_the_middle_atoms_eV": 0.98, "barrier_definition": "The bulk's HSE06 conduction edge, lined up on the electrostatic potential at the slab's middle atoms, less the slab's r²SCAN+rVV10 Fermi level. The range is the span of those atoms' line-ups. That span is between single sites of a thin, relaxed slab, and isn't the mean's error. In 173 test designs the innermost atoms alone moved the mean by at most about 0.25 eV.", "bulk_HSE06_and_r2SCAN_edges_seconds_on_16_CPUs": 20, "crystals": ["ZnF₂ is indexed in P42/mnm, with a = 4.683 Å, c = 3.118 Å, as DFT relaxed it. It started from the Crystallography Open Database's entry 2103615, which PET-MAD relaxed first."], "structure_relaxed_by_PET_MAD": {"cell_angstrom": [[-6.623, 6.237, 0.0], [-6.623, -6.237, 0.0], [0.0, 0.0, 27.965]], "elements": ["F", "F", "F", "F", "F", "F", "F", "F", "F", "F", "F", "F", "Zn", "Zn", "Zn", "Zn", "Zn", "Zn", "Zn", "Zn", "F", "F", "F", "F", "F", "F", "F", "F", "F", "F", "F", "F", "F", "F", "F", "F", "Zn", "Zn", "Zn", "Zn", "Zn", "Zn", "Zn", "Zn", "F", "F", "F", "F", "F", "F", "F", "F", "F", "F", "F", "F", "F", "F", "F", "F", "Zn", "Zn", "Zn", "Zn", "Zn", "Zn", "Zn", "Zn", "F", "F", "F", "F", "Ni", "Ni", "Ni", "Ni", "Ni", "Ni", "Ni", "Ni", "Ni", "Ni", "Ni", "Ni", "Ni", "Ni", "Ni", "Ni", "Ni", "Ni", "Ni", "Ni", "Ni", "Ni", "Ni", "Ni", "Ni", "Ni", "Ni", "Ni", "Ni", "Ni", "Ni", "Ni", "Ni", "Ni", "Ni", "Ni", "Ni", "Ni", "Ni", "Ni", "Ni", "Ni", "Ni", "Ni", "Ni", "Ni", "Ni", "Ni", "Ni", "Ni", "Ni", "Ni", "Ni", "Ni", "Ni", "Ni", "Ni", "Ni", "Ni", "Ni"], "positions_angstrom": [[-3.312, 3.115, 5.5], [-3.312, -0.003, 5.5], [-9.934, -0.003, 5.5], [-9.934, 3.115, 5.5], [-5.395, 4.676, 6.632], [-5.395, 1.558, 6.632], [-5.395, -4.679, 6.632], [-5.395, -1.56, 6.632], [-7.851, -1.56, 6.632], [-7.851, -4.679, 6.632], [-7.851, 1.558, 6.632], [-7.851, 4.676, 6.632], [-6.623, -3.12, 6.827], [-6.623, 6.236, 6.827], [-6.623, -0.001, 6.827], [-6.623, 3.117, 6.827], [-9.934, -1.562, 6.641], [-3.312, 1.556, 6.641], [-9.934, 1.556, 6.641], [-3.312, -1.562, 6.641], [-3.311, 3.117, 8.071], [-3.311, -0.001, 8.071], [-9.934, -0.001, 8.071], [-9.934, 3.117, 8.071], [-6.623, -3.119, 8.789], [-0.0, -0.0, 8.789], [-6.623, -0.0, 8.789], [-6.623, 3.118, 8.789], [-8.628, -1.559, 10.085], [-2.005, 1.559, 10.085], [-8.628, 1.559, 10.085], [-2.005, -1.559, 10.085], [-11.24, -1.559, 10.085], [-4.617, 1.559, 10.085], [-11.24, 1.559, 10.085], [-4.617, -1.559, 10.085], [-3.311, 3.118, 10.085], [-3.311, 0.0, 10.085], [-9.934, 0.0, 10.085], [-3.311, -3.118, 10.085], [-6.623, -1.559, 10.085], [-6.623, -4.678, 10.085], [-6.623, 1.559, 10.085], [-6.623, 4.678, 10.085], [-6.617, -3.122, 11.473], [-6.616, 6.236, 11.476], [-6.629, -0.002, 11.476], [-6.631, 3.114, 11.472], [-3.309, 3.108, 12.091], [-3.312, -0.006, 12.091], [-9.932, 0.017, 12.116], [-3.311, -3.15, 12.118], [-5.344, 4.655, 13.54], [-5.36, 1.552, 13.555], [-5.322, -4.681, 13.573], [-5.345, -1.555, 13.554], [-7.897, -1.578, 13.547], [-7.88, -4.685, 13.558], [-7.918, 1.553, 13.575], [-7.894, 4.686, 13.554], [-6.61, -3.124, 13.476], [0.019, -0.006, 13.484], [-6.632, -0.007, 13.484], [-6.632, 3.113, 13.475], [-9.931, -1.579, 13.336], [-3.308, 1.549, 13.341], [-9.931, 1.548, 13.437], [-3.308, -1.561, 13.339], [-3.306, 3.071, 14.622], [-3.306, 0.015, 14.619], [-9.943, -0.105, 14.67], [-3.296, -3.045, 14.673], [-5.563, 1.497, 16.579], [-3.32, 0.226, 16.564], [-7.69, 5.228, 16.594], [-5.571, 4.001, 16.594], [-7.677, 0.26, 16.615], [-5.57, -1.006, 16.591], [-3.334, -2.311, 16.588], [-7.678, 2.732, 16.612], [-9.958, -0.927, 16.594], [-7.689, -2.232, 16.596], [-5.579, -3.502, 16.61], [-9.957, 1.495, 16.699], [-3.321, 2.784, 16.564], [-7.693, -4.739, 16.581], [-12.204, 0.256, 16.613], [-6.271, 2.743, 18.534], [-4.061, 1.499, 18.493], [-1.885, 0.248, 18.511], [-6.298, 5.234, 18.539], [-8.479, 1.502, 18.558], [-6.269, 0.25, 18.535], [-4.068, -1.009, 18.503], [-8.503, 3.989, 18.521], [-10.722, 0.248, 18.557], [-8.503, -0.994, 18.523], [-6.296, -2.242, 18.538], [-10.721, 2.747, 18.554], [-10.693, -2.232, 18.507], [-8.507, -3.492, 18.511], [-6.308, -4.74, 18.541], [-7.046, 3.99, 20.464], [-4.839, 2.743, 20.464], [-2.631, 1.496, 20.464], [-0.424, 0.248, 20.464], [-9.254, 2.743, 20.464], [-7.046, 1.496, 20.464], [-4.839, 0.248, 20.464], [-2.631, -0.999, 20.464], [-11.462, 1.496, 20.464], [-9.254, 0.248, 20.464], [-7.046, -0.999, 20.464], [-4.839, -2.246, 20.464], [-11.462, -0.999, 20.464], [-9.254, -2.246, 20.464], [-7.046, -3.494, 20.464], [-5.575, 1.496, 22.465], [-3.367, 0.248, 22.465], [-7.782, 5.238, 22.465], [-5.575, 3.99, 22.465], [-7.782, 0.248, 22.465], [-5.575, -0.999, 22.465], [-3.367, -2.246, 22.465], [-7.782, 2.743, 22.465], [-9.99, -0.999, 22.465], [-7.782, -2.246, 22.465], [-5.575, -3.494, 22.465], [-9.99, 1.496, 22.465], [-3.367, 2.743, 22.465], [-7.782, -4.741, 22.465], [-12.198, 0.248, 22.465]]}, "structure_relaxed_by_DFT": {"cell_angstrom": [[-6.623, 6.237, 0.0], [-6.623, -6.237, 0.0], [0.0, 0.0, 27.965]], "elements": ["F", "F", "F", "F", "F", "F", "F", "F", "F", "F", "F", "F", "Zn", "Zn", "Zn", "Zn", "Zn", "Zn", "Zn", "Zn", "F", "F", "F", "F", "F", "F", "F", "F", "F", "F", "F", "F", "F", "F", "F", "F", "Zn", "Zn", "Zn", "Zn", "Zn", "Zn", "Zn", "Zn", "F", "F", "F", "F", "F", "F", "F", "F", "F", "F", "F", "F", "F", "F", "F", "F", "Zn", "Zn", "Zn", "Zn", "Zn", "Zn", "Zn", "Zn", "F", "F", "F", "F", "Ni", "Ni", "Ni", "Ni", "Ni", "Ni", "Ni", "Ni", "Ni", "Ni", "Ni", "Ni", "Ni", "Ni", "Ni", "Ni", "Ni", "Ni", "Ni", "Ni", "Ni", "Ni", "Ni", "Ni", "Ni", "Ni", "Ni", "Ni", "Ni", "Ni", "Ni", "Ni", "Ni", "Ni", "Ni", "Ni", "Ni", "Ni", "Ni", "Ni", "Ni", "Ni", "Ni", "Ni", "Ni", "Ni", "Ni", "Ni", "Ni", "Ni", "Ni", "Ni", "Ni", "Ni", "Ni", "Ni", "Ni", "Ni", "Ni", "Ni"], "positions_angstrom": [[-3.312, 3.115, 5.5], [-3.312, -0.003, 5.5], [-9.934, -0.003, 5.5], [-9.934, 3.115, 5.5], [-5.395, 4.676, 6.632], [-5.395, 1.558, 6.632], [-5.395, -4.679, 6.632], [-5.395, -1.56, 6.632], [-7.851, -1.56, 6.632], [-7.851, -4.679, 6.632], [-7.851, 1.558, 6.632], [-7.851, 4.676, 6.632], [-6.623, -3.12, 6.827], [-6.623, 6.236, 6.827], [-6.623, -0.001, 6.827], [-6.623, 3.117, 6.827], [-9.934, -1.562, 6.641], [-3.312, 1.556, 6.641], [-9.934, 1.556, 6.641], [-3.312, -1.562, 6.641], [-3.311, 3.117, 8.071], [-3.311, -0.001, 8.071], [-9.934, -0.001, 8.071], [-9.934, 3.117, 8.071], [-6.623, -3.119, 8.789], [-0.0, -0.0, 8.789], [-6.623, -0.0, 8.789], [-6.623, 3.118, 8.789], [-8.628, -1.559, 10.085], [-2.005, 1.559, 10.085], [-8.628, 1.559, 10.085], [-2.005, -1.559, 10.085], [-11.24, -1.559, 10.085], [-4.617, 1.559, 10.085], [-11.24, 1.559, 10.085], [-4.617, -1.559, 10.085], [-3.311, 3.118, 10.085], [-3.311, 0.0, 10.085], [-9.934, 0.0, 10.085], [-3.311, -3.118, 10.085], [-6.623, -1.559, 10.085], [-6.623, -4.678, 10.085], [-6.623, 1.559, 10.085], [-6.623, 4.678, 10.085], [-6.616, -3.119, 11.442], [-6.616, 6.238, 11.44], [-6.624, 0.001, 11.441], [-6.623, 3.118, 11.442], [-3.312, 3.12, 12.049], [-3.312, 0.0, 12.048], [-9.935, 0.015, 12.072], [-3.313, -3.134, 12.071], [-5.329, 4.668, 13.453], [-5.344, 1.558, 13.465], [-5.31, -4.676, 13.469], [-5.331, -1.547, 13.454], [-7.909, -1.57, 13.444], [-7.894, -4.678, 13.456], [-7.928, 1.561, 13.458], [-7.907, 4.69, 13.445], [-6.61, -3.117, 13.56], [0.014, -0.0, 13.555], [-6.632, -0.0, 13.556], [-6.63, 3.12, 13.564], [-9.93, -1.567, 13.31], [-3.308, 1.559, 13.297], [-9.93, 1.56, 13.375], [-3.308, -1.551, 13.306], [-3.302, 3.085, 14.558], [-3.303, 0.027, 14.555], [-9.924, -0.067, 14.619], [-3.297, -3.05, 14.615], [-5.549, 1.518, 16.506], [-3.305, 0.247, 16.516], [-7.678, 5.253, 16.512], [-5.558, 4.015, 16.515], [-7.662, 0.279, 16.528], [-5.557, -0.979, 16.514], [-3.314, -2.281, 16.535], [-7.664, 2.757, 16.527], [-9.938, -0.918, 16.538], [-7.676, -2.217, 16.514], [-5.565, -3.476, 16.533], [-9.937, 1.515, 16.621], [-3.304, 2.798, 16.516], [-7.686, -4.718, 16.506], [-12.19, 0.274, 16.535], [-6.257, 2.768, 18.479], [-4.054, 1.519, 18.455], [-1.858, 0.271, 18.457], [-6.275, 5.26, 18.485], [-8.466, 1.522, 18.492], [-6.258, 0.269, 18.479], [-4.059, -0.985, 18.461], [-8.48, 4.017, 18.467], [-10.702, 0.269, 18.504], [-8.48, -0.978, 18.468], [-6.274, -2.224, 18.484], [-10.7, 2.766, 18.5], [-10.682, -2.214, 18.461], [-8.481, -3.472, 18.458], [-6.28, -4.719, 18.489], [-7.028, 4.013, 20.439], [-4.82, 2.765, 20.439], [-2.612, 1.518, 20.439], [-0.405, 0.271, 20.439], [-9.235, 2.765, 20.439], [-7.028, 1.518, 20.439], [-4.82, 0.271, 20.439], [-2.612, -0.977, 20.439], [-11.443, 1.518, 20.439], [-9.235, 0.271, 20.439], [-7.028, -0.977, 20.439], [-4.82, -2.224, 20.439], [-11.443, -0.977, 20.439], [-9.235, -2.224, 20.439], [-7.028, -3.472, 20.439], [-5.556, 1.518, 22.44], [-3.348, 0.271, 22.44], [-7.763, 5.26, 22.44], [-5.556, 4.013, 22.44], [-7.763, 0.271, 22.44], [-5.556, -0.977, 22.44], [-3.348, -2.224, 22.44], [-7.763, 2.765, 22.44], [-9.971, -0.977, 22.44], [-7.763, -2.224, 22.44], [-5.556, -3.472, 22.44], [-9.971, 1.518, 22.44], [-3.348, 2.765, 22.44], [-7.763, -4.719, 22.44], [-12.178, 0.271, 22.44]]}, "run_times": ["search of a film's placings with PET-MAD (132 atoms): 134 s on 16 vCPUs (AMD EPYC).", "r²SCAN+rVV10 relaxation of a slab (132 atoms): 1,477 s on 60 vCPUs (Intel Xeon).", "r²SCAN+rVV10 relaxation of a slab, 4 runs (60 to 72 atoms): 52 to 253 s each on 16 vCPUs (AMD EPYC, Intel Xeon).", "r²SCAN+rVV10 levels of a slab (132 atoms): 157 s on 60 vCPUs (Intel Xeon)."]}